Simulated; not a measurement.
{"formula": "ZnWN2", "space_group": "P6_3/mmc", "property": "point defect", "of": {"defect": "Re on W's site"}, "method": {"name": "HSE06 supercell at one k-point, with the atoms held where r²SCAN left them after a search in PBEsol, and corrected for its size", "program": "VASP 6.6.1, with our DFT code for the band gap and the permittivities, and pydefect 0.10.1 for the correction"}, "notes": ["Charges from +3 to +1 were calculated, in a supercell of 96 atoms whose images lie 10.1 Å apart. There, at one mean-value k-point, away from Γ, VASP relaxed nine defect structures with PBEsol, and then, with r²SCAN, the best at each charge that the defect held. A relaxation stops, often at its first step in the second functional, once it is predicted to gain under 4 meV more in the first or 8 meV in the second, and that gain is counted. One that runs out of steps may have up to 50 meV left. The size correction (after Kumagai and Oba) uses a static permittivity of 18 to 36 by axis.", "Each charge's spin was chosen at a k-point that splits degenerate levels, and in PBEsol unless another came close there, so a higher one may be the true one. Only the nearest neighbours are listed, so longer bonds may be left out.", "A shallow level's depth isn't the hybrid's own, since the model takes its mass and permittivity from the study in r²SCAN.", "Spin–orbit coupling is left out, though it is strong in the 5d shell of Re, so any level or spin that involves that shell is less sure."], "caution": "Some of these results are doubtful; see the notes after them.", "structure": {"cell": {"a": 2.904, "c": 10.768}, "sites": [["Zn", "2a", 0, 0, 0], ["W", "2c", "1/3", "2/3", 0.25], ["N", "4f", "1/3", "2/3", 0.6294]], "relaxed_in": "r²SCAN", "starting_structure": "a calculated one from the Open Quantum Materials Database"}, "values": {"host_band_gap_eV": 0.96, "stable_charges": [1, 0], "further_charges_may_be_stable": true, "transition_levels": [{"charges": "+1/0", "above_valence_band_eV": 0.96, "below_conduction_band_eV": 0.0, "kind": "shallow donor"}]}, "ground_state": {"method": "r²SCAN", "program": "our DFT code", "energy_above_hull_meV_per_atom": 35, "magnetic_order": "none"}, "notes_on_the_results": {"notes": ["VASP then ran HSE06 on one of the defect's structures and on the perfect cell, with the atoms held. Those are the states that were stable in r²SCAN or might become so, with any other spin that lay lowest in PBEsol but that neither of the two could hold, and the hybrid hasn't tested any other charge. The valence-band top is the perfect cell's highest level, moved by r²SCAN's step from its k-point to the true top, and the gap of 1.0 eV is HSE06's by our DFT code. These values leave out spin–orbit coupling, which hardly changes the ground state's gap.", "As the Fermi level rises through the gap, the defect's charge goes from +1 to 0. (+1/0) is shallow: no supercell had that charge, and a hydrogen-like model with a calculated band mass of 0.47 free-electron masses binds it by under 0.01 eV. No negative state was found to be stable in the gap.", "Counting from the valence-band top, the study from r²SCAN's energies, in the same gap, has (+1/0) shallow, under 0.01 eV from the conduction-band bottom by a hydrogen-like model.", "At a charge of +1, it has 6 N at 2.10 Å, where W had 6 N at 2.12 Å.", "Where Re has a partly filled d or f shell, its levels are less sure, since its structures and spins come from semilocal functionals, and a hybrid too can misplace such a shell. No run was made at a charge of 0, so a deeper state there isn't ruled out. No run was made at a negative charge, since the search stops where PBEsol shows no level of the defect's own for more electrons, so such a state isn't ruled out.", "The remaining notes are on the crystal's structure and ground state.", "Another structure of this formula, one built by analogy with a form of ZnMoN₂, in space group P6_3mc, lies 24 meV per atom below the crystal.", "In r²SCAN, a gap as narrow as this crystal's is often half the real one, or less."], "on_the_method": {"known_error": "Twenty donors' levels were 0.13 eV from measured ones on average, but the eight deeper than 0.1 eV were 0.3 off and the worst 1.2."}}, "run_times": {"this_property": ["Our DFT code, r²SCAN single point (8 atoms, 192 k-points): 8 s on 4 vCPUs (Intel Xeon Platinum 8375C).", "Our DFT code, HSE06 single point with band energies (8 atoms, 243 k-points, bands at 2 k-points): 37 s on 16 vCPUs (AMD EPYC).", "Our DFT code, HSE06 single point (8 atoms, 243 k-points): 33 s on 16 vCPUs (Intel Xeon).", "Our DFT code, r²SCAN single point with band energies (8 atoms, 300 k-points, bands at 4 k-points): 6 s on 4 vCPUs (AMD EPYC).", "Our DFT code, r²SCAN DFPT Γ-point phonons, permittivity and Born charges with their ground state (8 atoms, 243 k-points, further k-points of its own for the field's response): 15 s on 16 vCPUs (AMD EPYC).", "pydefect, finite-size charge corrections, 11 runs: 2 to 3 s each on 4 vCPUs, summing to 23 s.", "Its runs, timed or not, include those on the perfect crystal, and the semilocal search for the defect's structures."]}}